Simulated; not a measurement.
{"formula": "Rb3La2YSe6", "space_group": "C2/m", "property": "refractive index and optical absorption", "method": {"name": "r²SCAN+rVV10 by independent particles, moved to HSE06's gap, without excitons, local fields, phonons or spin–orbit coupling", "program": "dft", "known_error": "In our tests on 54 crystals with direct gaps over 1.2 eV, it missed the refractive index measured below the gap by 3% on average, while Abbe numbers were about a quarter too high, and absorption near the edge was often only half the measured."}, "notes": ["r²SCAN+rVV10 misplaces the f levels of La, so the transitions from or to them are unreliable.", "The onsets share the error of HSE06's gap. In our tests on 150 semiconductors to which it gave 1 to 4 eV, HSE06 missed the measured gap by 0.3 eV on average, and was up to about 1 eV too narrow in ionic ones.", "Coordinates of k are in the reciprocal axes of the conventional cell.", "The remaining notes are on the crystal's structure and ground state.", "The gap in r²SCAN+rVV10 is typically 20 to 30% too narrow, by our tests."], "structure": {"cell": {"a": 7.553, "b": 13.082, "c": 8.282, "beta": 107.72}, "sites": [["Rb", "2a", 0, 0, 0], ["Rb", "4g", 0, 0.3311, 0], ["La", "4h", 0, 0.1665, 0.5], ["Y", "2d", 0, 0.5, 0.5], ["Se", "4i", 0.246, 0, 0.7028], ["Se", "8j", 0.2283, 0.3391, 0.7021]], "relaxed_in": "r²SCAN+rVV10", "starting_structure": "a calculated one from the Alexandria database"}, "values": {"refractive_index_at_long_wavelengths": 2.23, "electronic_permittivity": 4.98, "refractive_index_at_589_nm": 2.37, "refractive_index_at_589_nm_by_polarisation": {"perpendicular to the ab plane": 2.27, "along b": 2.42, "along a": 2.42}, "birefringence_at_long_wavelengths": 0.111, "birefringence_at_589_nm": 0.149, "abbe_number": 11, "onset_of_direct_absorption_at_1_per_μm_eV": 3.36, "onset_above_band_gap_eV": 0.44, "onset_of_direct_absorption_at_10_per_μm_eV": 3.49, "direct_absorption_at_589_nm_per_μm": 0, "efficiency_of_an_ideal_solar_cell_0.5_μm_thick_by_direct_absorption_percent": 1.7}, "ground_state": {"method": "r²SCAN+rVV10", "program": "dft", "energy_above_hull_meV_per_atom": 6, "magnetic_order": "none"}, "notes_on_the_results": {"notes": ["Every transition is moved up by 0.48 eV, which makes the least direct gap 3.22 eV, as in HSE06. The band gap in HSE06 is 2.93 eV, and without phonons nothing is absorbed between the two.", "The transition across r²SCAN+rVV10's least direct gap, at the zone-boundary point k = (0.5, 0.5, −0.5), is forbidden or nearly so: its Kane energy 2|p|²/m is under 0.01 eV. The first transition at that point whose mean Kane energy is 1 eV or more lies 0.15 eV higher.", "The polarisations' onsets lie close together: their spread, from where one reaches 1 per μm to where all do, is 0.05 eV.", "Up to 10 eV, the mean ε₂, smoothed by 0.1 eV, has peaks of 6.0 at 4.0 eV, 5.7 at 4.6 eV and 7.5 at 6.8 eV.", "Sunlight (AM1.5G) offers 2.3 mA/cm² above the band gap of 2.93 eV, of which a film 500 nm thick on a mirror, with no reflection at its front, absorbs 0.7 by direct transitions. With only the radiative loss of a perfect absorber with that gap, a film's efficiency would be 1.7%.", "Spin–orbit coupling, which is left out, narrows the band gap by 0.15 eV, but hardly changes the least direct one."]}, "run_times": {"this_property": ["HSE06 single point with band energies (12 atoms, 3×3×3 k-mesh, bands at 5 k-points): 32 s on 16 vCPUs (Intel Xeon).", "r²SCAN+rVV10 single point with independent-particle optics (12 atoms, 45 k-points, 175 bands, k·p interpolation between the k-points): 4.6 min on 4 vCPUs (Intel Xeon).", "r²SCAN+rVV10 single point with independent-particle optics (12 atoms, 45 k-points, 1 k-point for the optics, 57 empty bands): 56 s on 4 vCPUs (Intel Xeon).", "Together these used 31 vCPU-minutes."]}}